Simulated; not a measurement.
{"formula": "BaPd(PO4)2", "space_group": "R-3", "property": "Bader charges", "method": {"name": "r²SCAN, with Bader's analysis of the density", "program": "our DFT code", "known_error": "In our tests on over 100 crystals, our DFT code's and VASP's mean charges of an element differed by 0.01 e in the median, and by about 0.3 e at most, in perchlorates, where our DFT code's match a calculation with all the electrons."}, "notes": ["Sites are numbered by element in the order of the structure's list, and are given only where an element's atoms differ by 0.05 e or more.", "A Bader charge is not an oxidation state: in a salt it's usually smaller, and in an alloy it also counts how the atoms share the space.", "Our own script averages the atoms' charges, and gives any maximum of the density on a bond between two like atoms of a non-metal or metalloid to those atoms.", "The remaining notes are on the crystal's structure and ground state.", "In our tests on compounds of Rh, Ir, Pd, Pt or Au with oxygen or a halogen, the gap in r²SCAN was typically 30 to 50% narrower than HSE06's, which may itself be too wide."], "structure": {"cell": {"a": 4.775, "c": 23.017}, "sites": [["Ba", "3a", 0, 0, 0], ["Pd", "3b", 0, 0, 0.5], ["P", "6c", 0, 0, 0.2383], ["O", "6c", 0, 0, 0.3044], ["O", "18f", 0.0143, 0.3653, 0.8853]], "relaxed_in": "r²SCAN", "starting_structure": "a calculated one from the Alexandria database"}, "values": {"mean_charges_e": {"Ba": 1.71, "Pd": 1.69, "P": 3.85, "O": -1.39}, "charges_of_unlike_sites_e": {"O1": -1.53, "O2": -1.34}, "mean_basin_volumes_Å3": {"Ba": 24.1, "Pd": 10.6, "P": 2.9, "O": 13.9}}, "ground_state": {"method": "r²SCAN", "program": "our DFT code", "energy_above_hull_meV_per_atom": 2, "magnetic_order": "none"}, "run_times": {"this_property": ["Our DFT code, r²SCAN single point with Bader charges (12 atoms, 256 k-points): 15 s on 4 vCPUs (AMD EPYC)."]}}